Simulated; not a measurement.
{"formula": "YSc12In3", "space_group": "P4/mmm", "property": "magnetic moments under pressure", "method": {"name": "r²SCAN, from cells of slightly less and more volume with the shape and atoms relaxed, at 0 K", "program": "dft", "known_error": "In our tests of r²SCAN on three strongly magnetic metals, the net moment's fall with pressure was within 12% of the measured one in two of them, but three times too small in YFe₂, and in 29 crystals whose d ln m/d ln V was 1 or more, another meta-GGA found no magnetic order in half, and typically differed by a factor of two in the rest."}, "notes": ["The remaining notes are on the crystal's structure and ground state.", "r²SCAN can give a metal moments that are too large, or that the real one lacks, and can choose the wrong order."], "caution": "The crystal's structure or ground state is in some doubt; see the notes after the results.", "values": {"log_moment_slope_with_log_volume": 0.06, "hydrostatic_bulk_modulus_GPa": 59.7}, "structure": {"cell": {"a": 4.6, "c": 18.265}, "sites": [["Y", "1a", 0, 0, 0], ["Sc", "1c", 0.5, 0.5, 0], ["Sc", "1d", 0.5, 0.5, 0.5], ["Sc", "2h", 0.5, 0.5, 0.2585], ["Sc", "4i", 0, 0.5, 0.1332], ["Sc", "4i", 0, 0.5, 0.378], ["In", "1b", 0, 0, 0.5], ["In", "2g", 0, 0, 0.2556]], "relaxed_in": "r²SCAN", "starting_structure": "a calculated one from the Alexandria database"}, "ground_state": {"method": "r²SCAN", "program": "dft", "energy_above_hull_meV_per_atom": 54, "magnetic_order": "antiferromagnetic", "kind_of_order_is_decided_in_this_method": false}, "notes_on_the_results": {"notes": ["With 2% less and more volume (steps of 0.02 in ln V), and the shape and atoms relaxed, in the same magnetic order, the pressure changes by +1.24 and −1.15 GPa, which is a bulk modulus of 59.7 GPa. Each 1% of volume changes a by 0.33% and c by 0.33%.", "The integral of the spin density's size, which is 0.58 μB per atom, changes by −0.12% when squeezed and by +0.13% when stretched, so d ln m/d ln V is 0.06.", "The remaining notes are on the crystal's structure and ground state.", "The magnetic order is undecided, since the lowest states are too close to rank with confidence."]}, "run_times": {"this_property": ["r²SCAN relaxation in a fixed cell, 7 runs (32 atoms, 128 k-points, spin-polarised): from 1.7 min to 4.9 min (both of those: 3 steps) on 16 vCPUs, summing to 19 min."]}}